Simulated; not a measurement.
{"material": "amorphous SiO₂/largely crystalline HfO₂ with an oxide layer of 50% Ca and 50% Sm", "family": "dipole layers between amorphous silica and largely crystalline hafnia", "design": {"dopant": "Sm", "codopant": "Ca", "share": 50}, "added_cations_1e14_per_cm2": {"Ca": 3.63, "Sm": 3.63}, "method": "Learned potentials made this structure. NEP89 quenched the two films, and PET-MAD relaxed them, and then, with every mass set to 25 u, melted the middle of the stack at 5000 K, held it at 3200 K for 4.5 ps, cooled it to 1400 K in 9 ps and then to 100 K, and relaxed it. r²SCAN in our DFT code at 500 eV (PAW, Γ point, dipole correction) then relaxed it for up to 12 steps, towards 0.12 eV/Å. Atoms tagged 0 stayed where the potentials put them, and those tagged 2 moved as one body. The undoped stacks' and crystalline oxides' values were calculated beforehand in our DFT code, with the same PAW files. A threshold shift is the vacuum step of a blank, which is the same stack with a layer of HfO₂, less this stack's. The learned potential is poor for open 4f shells, so it melted Y in place of Sm, and only the DFT relaxation tells the two apart. There Sm is trivalent, with its 4f electrons held in the core, so their levels are left out of the gap.", "check_against_measurements": "This method missed its check: for six elements, differences between mean shifts were 0.32 V off, where 0.25 was allowed and predicting no change gives 0.44. That supports a large change's direction, and not its size. The other quantities are unchecked. No measured shift was compared for Ca. No measured shift was compared for Sm.", "limits": "There is no silicon channel, gate metal or fixed charge, and the layer was put at the interface by hand. The potentials have no explicit long-range electrostatics. PET-MAD's energies favour large dipoles more than r²SCAN's do, so it probably exaggerates differences between layers. The slab's free faces can set its gap. The melt's height is fixed by an assumed volume for each oxide, which the added thickness mostly repeats.", "note": "This is one small glass. Its step scatters from glass to glass by 0.6 to 1.2 V, depending on the layer, so only the mean of many is a prediction. A state's shares are as our DFT code divides it among the atoms, and another division would give other shares.", "caution": "Some of these results are doubtful; see the notes after them.", "zero_of_the_shifts": "The blank only adds HfO₂ to HfO₂, which should shift nothing, yet its vacuum step lies 0.26 ± 0.05 V from that of the stack with no layer, for an unknown cause. So the zero of these shifts is unsure by about that much, and those from the blank were mostly more negative than the measured ones.", "threshold_shift_of_all_cells_V": {"mean": -0.645, "standard_error": 0.078, "cells": 128, "mean_from_the_stack_with_no_layer": -0.38}, "r2SCAN": {"vacuum_step_hafnia_less_silica_eV": -0.594, "slab_gap_eV": 4.102, "highest_filled_state_shares": {"O": 0.95, "Si": 0.0, "Hf": 0.03, "Ca": 0.0, "Sm": 0.01}, "lowest_empty_state_shares": {"O": 0.55, "Si": 0.05, "Hf": 0.16, "Ca": 0.02, "Sm": 0.23}, "threshold_shift_V": 0.047, "largest_force_left_eV_per_angstrom": 0.083, "dopants": {"Ca": {"effective_coordination_number": 4.94, "oxygen_bond_angstrom": 2.351, "share_of_its_oxygens_on_Si": 0.53, "share_of_its_oxygens_on_Hf": 0.59}, "Sm": {"effective_coordination_number": 5.06, "oxygen_bond_angstrom": 2.317, "share_of_its_oxygens_on_Si": 0.37, "share_of_its_oxygens_on_Hf": 0.63}}, "Si_O_Si_bridges": 43, "oxygens_on_one_Si": 10, "O_O_bonds": 0}, "structure_from_the_learned_potentials": {"cell_angstrom": [10.5, 10.5, 29.0], "elements": "O O Si Si O O O O O Si O O O Si Si Si O O Si O Si O O Si O Si O Si O O O O O O O Si Si O Si O Si Si Si O O O Si Si O Si O O O O Si O O Si O O O O O O Si O O O O O Si O Hf O O O O Hf Hf Hf O O O O O Hf O Hf O Hf O O O O Hf Hf O O Hf O O O Hf Hf Hf O O O O Hf O O Hf O O Hf Hf O O O O O O O O Hf O Hf O O O O Hf O O O Hf Hf O Hf O O Hf O O O Ca Ca O Ca O O O Sm O Sm O O O Ca Sm Sm", "tags": "010111000101001111101011001110110110000000100001010000011011101101010011221212221111212121112222121211121222112221121122122111121112122122211212111111111111111111", "positions_angstrom": [[4.548, 9.423, 6.31], [9.922, 3.463, 9.368], [1.286, 8.733, 8.919], [0.787, 2.652, 9.698], [2.544, 9.247, 15.05], [3.41, 1.26, 10.691], [8.358, 1.677, 8.48], [8.595, 7.397, 7.773], [8.01, 4.345, 7.585], [4.697, 5.444, 10.081], [7.079, 8.586, 5.82], [0.753, 1.606, 11.009], [4.397, 6.359, 8.697], [4.321, 5.8, 7.2], [9.665, 5.33, 11.489], [5.599, 9.263, 13.596], [8.74, 8.465, 10.398], [1.453, 7.967, 13.059], [10.336, 7.649, 13.38], [0.946, 1.65, 8.462], [9.306, 7.329, 9.296], [2.76, 8.645, 8.231], [5.901, 1.389, 9.717], [2.556, 9.208, 13.447], [8.089, 6.135, 5.594], [7.242, 4.876, 6.24], [10.336, 7.209, 14.938], [4.454, 2.172, 9.755], [4.713, 3.753, 10.022], [6.336, 0.711, 5.338], [8.959, 3.979, 11.936], [5.991, 5.925, 10.813], [6.229, 2.314, 7.377], [3.335, 5.712, 10.99], [2.75, 3.799, 12.74], [0.662, 1.818, 6.851], [0.393, 9.435, 6.244], [3.767, 2.085, 8.312], [6.037, 2.273, 5.78], [2.039, 2.406, 6.275], [8.977, 3.139, 8.049], [6.831, 1.205, 8.378], [2.035, 0.48, 11.095], [0.237, 0.528, 5.945], [6.647, 10.227, 7.757], [4.456, 2.57, 5.639], [3.451, 2.866, 6.894], [8.271, 9.252, 11.814], [1.895, 8.942, 5.802], [2.255, 4.596, 11.404], [9.952, 2.892, 6.766], [6.951, 3.549, 5.268], [3.434, 4.455, 7.176], [9.718, 8.455, 5.651], [8.378, 7.651, 6.186], [3.99, 5.671, 14.159], [2.001, 3.623, 10.084], [3.227, 8.516, 6.657], [8.309, 0.332, 11.642], [0.792, 5.22, 11.61], [2.012, 0.038, 12.651], [3.613, 6.975, 6.33], [4.405, 3.056, 14.862], [2.115, 4.309, 15.315], [6.135, 9.835, 6.259], [9.11, 5.924, 10.075], [0.512, 7.299, 9.095], [6.786, 8.79, 12.462], [0.296, 9.447, 7.857], [5.799, 5.492, 6.634], [3.373, 4.151, 14.266], [1.554, 9.689, 10.224], [1.432, 0.145, 22.202], [5.267, 8.9, 21.723], [9.266, 7.107, 19.836], [0.064, 0.149, 23.675], [1.261, 7.174, 20.085], [9.269, 1.895, 23.303], [1.431, 7.146, 22.201], [9.269, 8.894, 23.305], [9.492, 2.33, 14.473], [8.806, 9.137, 18.403], [0.968, 8.482, 17.82], [0.182, 0.193, 16.24], [5.312, 7.148, 23.681], [7.717, 7.209, 18.512], [8.124, 0.145, 23.731], [5.103, 5.377, 19.646], [2.544, 1.895, 21.919], [10.412, 5.388, 19.549], [6.297, 5.5, 17.987], [5.908, 1.637, 17.848], [0.064, 7.148, 23.676], [8.124, 3.646, 23.729], [4.016, 8.894, 23.306], [6.68, 7.146, 22.207], [1.238, 5.583, 17.995], [0.017, 5.401, 21.718], [9.477, 1.746, 16.322], [7.792, 1.896, 21.919], [3.758, 6.331, 16.942], [9.172, 3.738, 19.898], [7.732, 3.707, 18.47], [1.432, 3.646, 22.202], [4.865, 8.998, 19.643], [8.123, 7.145, 23.732], [5.312, 0.147, 23.68], [7.793, 5.396, 21.918], [3.855, 0.18, 19.991], [4.559, 1.887, 19.361], [7.794, 8.895, 21.919], [5.312, 3.647, 23.681], [4.016, 5.395, 23.307], [8.875, 5.385, 18.048], [1.207, 3.655, 20.039], [4.017, 1.894, 23.308], [7.305, 0.082, 18.255], [6.466, 7.083, 20.107], [0.017, 8.9, 21.719], [5.266, 5.4, 21.724], [3.934, 7.046, 19.794], [0.064, 3.647, 23.674], [2.871, 3.646, 23.729], [3.155, 1.674, 17.835], [7.868, 0.408, 16.279], [10.44, 2.118, 19.583], [3.87, 3.894, 19.13], [6.681, 0.144, 22.208], [6.456, 0.081, 20.075], [6.35, 3.648, 19.99], [7.664, 7.245, 16.476], [2.872, 0.145, 23.73], [2.537, 7.187, 18.355], [0.017, 1.9, 21.717], [2.545, 8.896, 21.915], [0.694, 0.196, 19.841], [9.268, 5.395, 23.304], [6.68, 3.646, 22.207], [5.265, 1.901, 21.723], [5.726, 6.548, 16.021], [7.845, 3.225, 16.508], [2.871, 7.145, 23.729], [10.47, 8.782, 19.562], [2.544, 5.396, 21.917], [9.416, 8.963, 13.035], [6.227, 8.811, 18.117], [8.729, 5.326, 15.573], [2.186, 6.652, 15.182], [9.459, 6.49, 12.635], [9.291, 8.946, 16.048], [4.095, 8.978, 12.891], [5.647, 8.024, 14.67], [3.515, 8.933, 18.072], [6.084, 1.9, 15.573], [5.781, 0.215, 14.216], [2.182, 10.313, 17.018], [6.627, 5.336, 14.859], [0.347, 2.663, 17.614], [8.645, 1.642, 18.601], [5.825, 6.293, 12.894], [9.403, 1.973, 12.421], [2.324, 3.709, 17.447]]}, "structure_after_r2SCAN": {"cell_angstrom": [10.5, 10.5, 29.0], "elements": "O O Si Si O O O O O Si O O O Si Si Si O O Si O Si O O Si O Si O Si O O O O O O O Si Si O Si O Si Si Si O O O Si Si O Si O O O O Si O O Si O O O O O O Si O O O O O Si O Hf O O O O Hf Hf Hf O O O O O Hf O Hf O Hf O O O O Hf Hf O O Hf O O O Hf Hf Hf O O O O Hf O O Hf O O Hf Hf O O O O O O O O Hf O Hf O O O O Hf O O O Hf Hf O Hf O O Hf O O O Ca Ca O Ca O O O Sm O Sm O O O Ca Sm Sm", "tags": "010111000101001111101011001110110110000000100001010000011011101101010011221212221111212121112222121211121222112221121122122111121112122122211212111111111111111111", "positions_angstrom": [[4.548, 9.423, 6.31], [9.897, 3.424, 9.402], [1.286, 8.733, 8.919], [0.809, 2.668, 9.668], [2.541, 9.145, 14.905], [3.423, 1.272, 10.682], [8.358, 1.677, 8.48], [8.595, 7.397, 7.773], [8.01, 4.345, 7.585], [4.657, 5.444, 10.059], [7.079, 8.586, 5.82], [0.799, 1.646, 10.977], [4.397, 6.359, 8.697], [4.321, 5.8, 7.2], [9.564, 5.327, 11.387], [5.518, 9.216, 13.469], [8.716, 8.434, 10.33], [1.398, 7.992, 12.864], [10.295, 7.702, 13.196], [0.946, 1.65, 8.462], [9.307, 7.314, 9.261], [2.76, 8.645, 8.231], [5.906, 1.414, 9.712], [2.54, 9.168, 13.312], [8.089, 6.135, 5.594], [7.242, 4.876, 6.24], [10.242, 7.203, 14.724], [4.454, 2.181, 9.752], [4.682, 3.761, 10.028], [6.336, 0.711, 5.338], [8.686, 4.126, 11.932], [5.979, 5.912, 10.734], [6.229, 2.314, 7.377], [3.261, 5.757, 10.91], [2.8, 3.814, 12.581], [0.662, 1.818, 6.851], [0.393, 9.435, 6.244], [3.767, 2.085, 8.312], [6.037, 2.273, 5.78], [2.039, 2.406, 6.275], [8.977, 3.139, 8.049], [6.831, 1.205, 8.378], [2.047, 0.5, 11.071], [0.237, 0.528, 5.945], [6.647, 10.227, 7.757], [4.456, 2.57, 5.639], [3.451, 2.866, 6.894], [8.188, 9.244, 11.697], [1.895, 8.942, 5.802], [2.204, 4.606, 11.294], [9.952, 2.892, 6.766], [6.951, 3.549, 5.268], [3.434, 4.455, 7.176], [9.718, 8.455, 5.651], [8.378, 7.651, 6.186], [3.925, 5.775, 14.076], [2.018, 3.665, 9.949], [3.227, 8.516, 6.657], [8.166, 0.305, 11.436], [0.674, 5.029, 11.553], [2.024, 0.059, 12.617], [3.613, 6.975, 6.33], [4.053, 3.222, 14.976], [1.813, 4.527, 14.958], [6.135, 9.835, 6.259], [9.092, 5.865, 9.928], [0.512, 7.299, 9.095], [6.731, 8.747, 12.352], [0.296, 9.447, 7.857], [5.799, 5.492, 6.634], [3.189, 4.303, 14.12], [1.546, 9.714, 10.203], [1.355, 0.051, 21.894], [5.19, 8.805, 21.415], [9.193, 7.002, 19.523], [-0.013, 0.054, 23.367], [1.17, 7.054, 19.811], [9.192, 1.8, 22.995], [1.354, 7.051, 21.893], [9.192, 8.799, 22.997], [9.611, 2.27, 14.256], [8.742, 9.038, 18.09], [0.928, 8.326, 17.581], [0.014, -0.071, 15.874], [5.235, 7.054, 23.373], [7.658, 7.089, 18.204], [8.047, 0.05, 23.423], [5.03, 5.283, 19.349], [2.467, 1.801, 21.611], [10.33, 5.268, 19.242], [6.224, 5.355, 17.676], [6.121, 1.812, 17.707], [-0.012, 7.053, 23.368], [8.047, 3.551, 23.422], [3.94, 8.799, 22.998], [6.604, 7.051, 21.899], [1.161, 5.458, 17.718], [-0.06, 5.306, 21.41], [9.496, 1.575, 16.065], [7.715, 1.801, 21.611], [3.7, 6.022, 16.844], [9.148, 3.572, 19.544], [7.664, 3.523, 18.186], [1.355, 3.551, 21.894], [4.794, 8.897, 19.323], [8.046, 7.05, 23.424], [5.236, 0.052, 23.372], [7.716, 5.302, 21.61], [3.77, 0.078, 19.615], [4.631, 1.792, 19.149], [7.718, 8.8, 21.611], [5.236, 3.552, 23.374], [3.939, 5.3, 23.0], [8.796, 5.265, 17.763], [1.155, 3.565, 19.737], [3.94, 1.799, 23.0], [7.29, -0.002, 17.967], [6.399, 6.984, 19.781], [-0.06, 8.805, 21.411], [5.189, 5.305, 21.416], [3.861, 6.95, 19.593], [-0.013, 3.552, 23.366], [2.794, 3.552, 23.422], [3.475, 1.58, 17.425], [7.743, 0.365, 15.997], [10.478, 1.993, 19.274], [3.843, 3.737, 18.964], [6.604, 0.05, 21.9], [6.341, 0.07, 19.748], [6.33, 3.607, 19.745], [7.551, 7.086, 16.174], [2.795, 0.05, 23.422], [2.461, 7.04, 18.167], [-0.06, 1.806, 21.409], [2.468, 8.801, 21.607], [0.7, 0.061, 19.522], [9.191, 5.3, 22.996], [6.603, 3.551, 21.899], [5.188, 1.806, 21.416], [5.581, 6.346, 15.793], [7.914, 3.141, 16.204], [2.794, 7.05, 23.421], [10.394, 8.663, 19.253], [2.467, 5.301, 21.609], [9.334, 9.018, 12.935], [6.183, 8.759, 17.821], [8.679, 5.204, 15.338], [1.997, 6.77, 15.122], [9.44, 6.603, 12.379], [8.932, 8.884, 15.597], [4.049, 8.91, 12.709], [5.602, 7.971, 14.526], [3.474, 8.731, 17.753], [5.948, 1.996, 15.395], [5.644, 0.2, 14.029], [2.064, 10.311, 16.899], [6.501, 5.114, 14.648], [0.579, 2.252, 17.288], [8.731, 1.48, 18.267], [5.816, 6.312, 12.774], [9.272, 2.035, 12.192], [2.482, 3.626, 17.04]]}, "notes_on_the_results": {"known_limit": "Where our DFT code holds a lanthanide's 4f shell in the core, it uses pslibrary's PAW files with an added f projector. That projector was set by agreement with VASP, so a repeat in VASP isn't wholly independent. "}, "run_times": ["melt and quench of 2 cells with the learned potential PET-MAD, 64 runs (162 atoms): 2,143 to 5,808 s each on 4 vCPUs (AMD EPYC, Intel Xeon).", "r²SCAN relaxation in our DFT code, 128 runs (162 atoms): 126 to 911 s each on 16 vCPUs (AMD EPYC, Intel Xeon).", "HSE06 single point in our DFT code, 4 runs (162 atoms): 661 to 1,191 s each on 16 vCPUs (AMD EPYC, Intel Xeon)."]}